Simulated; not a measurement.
{"formula": "BaPt2Ga2", "space_group": "P4/nmm", "property": "plasma frequency and Fermi velocity", "method": {"name": "r²SCAN", "program": "The DFT code and BoltzTraP2 26.3.1", "known_error": "In our tests on 28 metals, its plasma frequencies missed the measured ones by 13% in the median and were mostly too high, most of all in the magnets Fe and FeSn, at 1.7 and 2.6 times the measured."}, "notes": ["BoltzTraP2 interpolated the bands from 105 irreducible k-points. The sums over the Fermi surface are at 300 K, without spin–orbit coupling. The plasma frequency is Drude's, unscreened. All electrons are taken to have one mean free path λ, which isn't calculated. Correlations that make electrons heavier are left out."], "caution": "The crystal's structure or ground state is in some doubt; see the notes after the results.", "structure": {"origin_choice": 2, "cell": {"a": 4.497, "c": 10.39}, "sites": [["Ba", "2c", 0.25, 0.25, 0.2467], ["Pt", "2a", 0.75, 0.25, 0], ["Pt", "2c", 0.25, 0.25, 0.6245], ["Ga", "2b", 0.75, 0.25, 0.5], ["Ga", "2c", 0.25, 0.25, 0.8811]], "relaxed_in": "r²SCAN", "starting_structure": "a calculated one from the Alexandria database"}, "values": {"plasma_frequency_eV": 4.51, "rms_fermi_velocity_1e5_m_per_s": 5.89, "resistivity_times_mean_free_path_1e-16_ohm_m2": 14.9, "lowest_plasma_frequency_eV": 2.62, "highest_plasma_frequency_eV": 5.2, "resistivity_times_mean_free_path_along_best_axis_1e-16_ohm_m2": 11.2, "resistivity_times_mean_free_path_along_worst_axis_1e-16_ohm_m2": 44.4}, "ground_state": {"method": "r²SCAN", "program": "dft", "energy_above_hull_meV_per_atom": 48, "magnetic_order": "none"}, "notes_on_the_results": {"notes": ["The plasma frequency is 5.20 eV in the ab plane and 2.62 along c, with a root mean square of 4.51. On their own k-mesh, these sums have 0.47 states per eV and atom at the Fermi level.", "The resistivity times λ is 11.2 × 10⁻¹⁶ Ω m² in the ab plane and 44.4 along c, with a harmonic mean of 14.9.", "The remaining notes are on the crystal's structure and ground state.", "The crystal lies 48 meV per atom above another structure of this formula, one from the Materials Project in space group P2_1/c."]}, "run_times": {"this_property": ["r²SCAN single point with band energies (10 atoms, 216 k-points, bands at 50 k-points): 31 s on 4 vCPUs (Intel Xeon).", "r²SCAN single point with band energies, 2 runs (10 atoms, 216 k-points): 14 s (bands at 105 k-points) and 14 s (bands at 320 k-points) on 16 vCPUs.", "BoltzTraP2, band interpolation and Boltzmann transport, 2 runs (10 atoms, 10 bands): 9 s (50 irreducible k-points) and 9 s (105 irreducible k-points) on 4 vCPUs (AMD EPYC).", "Together these used 11 vCPU-minutes."]}}